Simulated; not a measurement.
{"formula": "NiPd3Sb8", "space_group": "R-3", "property": "optical response and colour of a metal", "method": {"name": "r²SCAN", "program": "dft", "known_error": "In our tests on 21 metals, its reflectance near 633 nm missed the measured one by 4 percentage points in the median, but by 19 to 28 in copper, TiN and AuAl₂, and in an earlier test by 38 in VN."}, "notes": ["The spectrum is that of independent particles, without local fields or spin–orbit coupling. The free electrons' damping isn't calculated, but taken as 0.1 eV. The transitions between bands are smeared by 0.1 eV, and their lifetimes, which would smooth peaks and dips, are left out.", "A reflectance is a flat surface's at normal incidence, and the colour is that of its mirror reflection in daylight. They and ε are means over polarisations. The film is free-standing and has that mean ε, and the sunlight is AM1.5G. The sphere is far smaller than the wavelength, and a value for a range is a mean over photon energy.", "The lowest plasmon is taken as the first energy at which ε₁ rises through zero with an ε₂ under 2, or under 5 if that zero is sharp. The strongest peak of energy loss can lie far higher. Over 8 eV ε₁ often grazes zero, so the plasmon can be many eV wide, and another zero could have counted. Its energy hasn't been tested against measurement."], "structure": {"cell": {"a": 9.124, "c": 11.235}, "sites": [["Ni", "3a", 0, 0, 0], ["Pd", "9e", 0.5, 0, 0], ["Sb", "6c", 0, 0, 0.3744], ["Sb", "18f", 0.0022, 0.2439, 0.1215]], "relaxed_in": "r²SCAN", "starting_structure": "a guess, made by putting other elements into another crystal's structure, and relaxing or resizing it with learned potentials"}, "values": {"unscreened_plasma_energy_of_free_electrons_eV": 2.87, "polarisation_of_plasmon_and_onset": "none, as they are those of the mean ε", "lowest_plasmon_eV": 16.24, "interband_onset_eV": null, "reflectance_percent": {"450 nm": 65, "550 nm": 63, "633 nm": 65, "650 nm": 64}, "permittivity_at_633_nm": {"ε1": -2.1, "ε2": 40}, "interband_ε2": {"0.5 eV": 38, "0.75 eV": 36, "1 eV": 43, "1.25 eV": 49, "1.5 eV": 42, "2 eV": 38, "3 eV": 19, "5 eV": 5.6}, "plasmonic_quality_−ε1/ε2_at_633_nm": 0.05, "colour_CIELAB": {"L*": 84, "a*": 1, "b*": -1, "C*": 1}, "sunlight_absorbed_by_an_opaque_piece_percent": 37, "daylight_through_a_10_nm_film_percent": 12, "width_of_hyperbolic_range_eV": 0.0, "absorption_of_a_small_sphere_in_water_um2_per_um3": {"400 to 700 nm": 9.5, "700 to 1350 nm": 2.8}, "mean_interband_ε2_from_800_to_2500_nm": 42}, "ground_state": {"method": "r²SCAN", "program": "dft", "energy_above_hull_meV_per_atom": 13, "magnetic_order": "none"}, "notes_on_the_results": {"notes": ["The mean ε₁ first rises through zero at 0.39 eV, but with an ε₂ of 46 that is too damped to count as a plasmon. The lowest zero that is sharp, or has little loss, is the plasmon at 16.24 eV.", "Up to 8 eV, the mean ε₂ of the transitions between bands has a local peak of 49 at 1.2 eV. It is already over 1 at 0.3 eV, the lowest energy that is looked at, so no onset is given. A clear window, in which it stays under 1 just above the plasmon, is looked for only where the plasmon lies under 5 eV.", "At 633 nm, depending on the polarisation, it reflects 66% across c and 63% along c, a contrast of 3 points.", "The absorption of a small sphere of it in water has no strong, clear peak between 0.5 and 5 eV, but rises to 92 μm² per μm³ by 5 eV. The sphere's plasmon needs ε₁ near −3.5 and a small ε₂."]}, "run_times": {"this_property": ["r²SCAN single point with independent-particle optics (12 atoms, 250 k-points, 196 bands, k·p interpolation between the k-points): 2.3 min on 4 vCPUs (AMD EPYC)."]}}